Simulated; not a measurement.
{"formula": "Mg2B2O5", "space_group": "P-1", "property": "point defect", "of": {"defect": "Be on B's site", "site": ["B", "2i", 0.1644, 0.1205, 0.8308]}, "method": {"name": "r²SCAN supercell at one k-point, searched from several starting structures in PBEsol, corrected for its size, and set against HSE06's band edges", "program": "VASP 6.6.1, with our DFT code for the band edges and the permittivity, and pydefect 0.10.1 for the correction", "known_error": "Twenty-four acceptors' levels were 0.26 eV from measured ones on average, and mostly too deep, and localised holes were up to 0.8 eV too deep; formation energies were 0.5 eV off for Schottky and Frenkel pairs, nearly all in halides, and a like calculation of neutral oxygen vacancies was 0.8 eV off."}, "notes": ["The remaining notes are on the crystal's structure and ground state.", "The gap in r²SCAN is typically 20 to 30% too narrow, by our tests."], "caution": "Some of these results are doubtful; see the notes after them.", "values": {"host_band_gap_eV": 7.17, "stable_charges": [0, -1], "further_charges_may_be_stable": true, "transition_levels": [{"charges": "0/-1", "above_valence_band_eV": 2.24, "below_conduction_band_eV": 4.94, "kind": "hole localised at the defect"}], "formation_energy_with_fermi_level_at_valence_band_top_eV": {"+1": 2.1, "0": 1.66, "-1": 3.9}, "formation_energy_with_fermi_level_in_mid_gap_eV": 0.31, "growth_for_these_energies": {"favours_the_defect": "most", "chemical_potentials_from_elements_at_0_K_eV": {"Be": -4.86, "B": -5.1}, "in_equilibrium_with": ["O₂ gas at 1000 K and 1 bar", "solid Mg₃(BO₃)₂ from the Materials Project", "solid BeO from the Materials Project"]}, "unpaired_electrons": {"0": 1, "-1": 0}, "capture_of_a_carrier": {"charge_before": 0, "captures": "electron", "zero_phonon_line_eV": 4.94, "relaxation_energy_eV": 1.47, "mean_phonon_energy_meV": 84, "huang_rhys_factor": 17.5, "classical_barrier_to_nonradiative_capture_eV": 2.04, "emission_peak_if_radiative_eV": 3.47, "emission_width_at_300_K_eV": 0.86}}, "structure": {"cell": {"a": 3.111, "b": 6.162, "c": 9.202, "alpha": 104.43, "beta": 90.26, "gamma": 92.08}, "sites": [["Mg", "2i", 0.2313, 0.2098, 0.3543], ["Mg", "2i", 0.2657, 0.6271, 0.8973], ["B", "2i", 0.1644, 0.1205, 0.8308], ["B", "2i", 0.1995, 0.6817, 0.3569], ["O", "2i", 0.0632, 0.8618, 0.3001], ["O", "2i", 0.2357, 0.3042, 0.9466], ["O", "2i", 0.2416, 0.4775, 0.2583], ["O", "2i", 0.2708, 0.7249, 0.5053], ["O", "2i", 0.2771, 0.9069, 0.8197]], "relaxed_in": "r²SCAN", "starting_structure": "a measured one from the Crystallography Open Database"}, "ground_state": {"method": "r²SCAN", "program": "our DFT code", "energy_above_hull_meV_per_atom": 0, "magnetic_order": "none"}, "notes_on_the_results": {"notes": ["Charges from +3 to −1 were calculated, in a supercell of 108 atoms whose images lie 10.3 Å apart. There, at one mean-value k-point, away from Γ, VASP relaxed 15 defect structures with PBEsol, and then, with r²SCAN, the best at each charge that the defect held. A relaxation stops, often at its first step in the second functional, once it is predicted to gain under 4 meV more in the first or 8 meV in the second, and that gain is counted. One that runs out of steps may have up to 50 meV left. The size correction (after Kumagai and Oba) uses a static permittivity of 6.2 to 7.3 by axis. Of two sites it is on the one that is lowest at a charge of −1, by 0.34 eV in PBEsol. Its other charges were started only there, and on another site its levels may differ.", "Aligned by the mean electrostatic potential, HSE06's valence-band top lies 0.91 eV below r²SCAN's, and its conduction-band bottom 0.25 eV above r²SCAN's, whose gap is 6.02 eV with the supercell's settings. Unless it is said below, a deep level stays put while those edges move, so its depth changes by that edge's shift.", "At the level (0/−1) the hole is localised on a single O (one with 1 Be and 3 Mg neighbours). Its energy is taken from the orbital that it empties, in the distorted cell with that orbital filled, since r²SCAN would spread it out, and moves with the valence-band top from r²SCAN to HSE06. It isn't known whether the defect can turn positive, since no starting structure put a second hole into the first one's distortion.", "At a charge of −1, it has 3 O at 1.50 to 1.58 Å, where B had 3 O at 1.35 to 1.42 Å. At a charge of 0 the defect has the localised hole. 84% of its orbital is on one O. The O's bond to Be, of 1.50 Å, lengthens by 0.06 Å, and its 3 bonds to Mg, of 1.93 to 2.09 Å, lengthen by between 0.10 and 0.37 Å. The O moves 0.22 Å relative to those neighbours.", "At a charge of +1 it or the atoms near it can rearrange, but the best such structure that was found misses being stable by 0.45 eV where it comes nearest: it has 4 O at 1.50 to 1.68 Å, where B had 3 O at 1.35 to 1.42 Å, and lies 0.6 Å off the site, and two O have formed a bond of 1.53 Å.", "At a charge of 0 the defect can capture an electron from the conduction-band bottom, which frees 4.94 eV. The atoms then move, by 2.0 amu^½ Å in mass-weighted distance, and give 1.47 eV to phonons, so the emission peaks at 3.47 eV. Of that relaxation, 0.43 eV is the correction for the cell's size, mostly for the ions' polarisation beyond it. The motion and its forces are only those within the cell. By the forces that set off that motion, the phonons' mean energy is 84 meV, and so the Huang–Rhys factor is 18. That makes the band 0.83 eV wide at half its height in the cold, and 0.86 eV at 300 K. The two states' parabolas cross 2.0 eV up, which is the classical barrier to capture without light. Any error in HSE06's gap passes into these energies. Stiff modes rule the phonons' mean energy, so the Huang–Rhys factor is a lower bound. The electron is taken from its band's edge, though by this method it first traps itself in this crystal, by 1.06 eV, which would lower the zero-phonon line by as much. In our tests in GaN, this method's emission peaks were 0.15 to 0.9 eV too low.", "By this method a hole also traps itself in the perfect crystal, by 1.12 eV, so no more than the rest of its depth binds it to the defect.", "O₂ is taken as no richer than at 1000 K and 1 bar, and all else is at 0 K. With the Fermi level less than 3.28 eV below the conduction-band bottom its energy is below zero, so it would form until it had pushed the Fermi level back.", "Only the nearest neighbours are listed, so longer bonds may be left out. HSE06 often makes so wide a gap too narrow, by a few tenths of an eV or, in the widest, by over 2 eV, so levels may lie further from one edge or both than is given, and one just inside the true gap may be missed. The edges' error also passes into the formation energies of charged states, and of those with a shallow or localised carrier."]}, "run_times": {"this_property": ["Our DFT code, r²SCAN single point (18 atoms, 60 k-points): 12 s on 4 vCPUs (AMD EPYC).", "Our DFT code, HSE06 single point with band energies (18 atoms, 30 k-points, bands at 1 k-point): 47 s on 16 vCPUs (AMD EPYC).", "Our DFT code, r²SCAN single point with band energies (18 atoms, 120 k-points, bands at 4 k-points): 9 s on 16 vCPUs (AMD EPYC).", "Our DFT code, r²SCAN DFPT Γ-point phonons, permittivity and Born charges with their ground state (18 atoms, 60 k-points, further k-points of its own for the field's response): 32 s on 16 vCPUs (AMD EPYC).", "pydefect, finite-size charge corrections, 23 runs: 2 to 6 s each on 4 vCPUs (AMD EPYC), summing to 75 s.", "Its runs, timed or not, include those on the perfect crystal, and any on an element, but not those behind its hull of competing phases."]}}